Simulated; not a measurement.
{"formula": "K8(H6TeO6)(P8O24)·2H2O", "space_group": "P-1", "property": "spin–orbit splittings at the band edges", "method": {"name": "r²SCAN with spin–orbit coupling", "program": "dft", "known_error": "In our tests on 11 semiconductors with no atom heavier than tellurium, r²SCAN's split-off energies were typically 5% under the measured ones (in Carrier and Wei, arXiv:cond-mat/0403409), while its gaps are usually too narrow, and its spin splittings have had only one test against measurement (Sakano et al., arXiv:1205.3005)."}, "notes": ["The bands, and so the gap, were made self-consistent with spin–orbit coupling, with no atom moved.", "The crystal has an inversion, which with time reversal keeps every level twofold, so no band's spins are split.", "Coordinates of k are in the reciprocal axes of the conventional cell.", "The remaining notes are on the crystal's structure and ground state.", "The gap in r²SCAN is typically 20 to 30% too narrow, by our tests."], "caution": "The crystal's structure or ground state is in some doubt; see the notes after the results.", "structure": {"cell": {"a": 7.539, "b": 10.64, "c": 11.283, "alpha": 66.97, "beta": 79.85, "gamma": 71.48}, "sites": [["K", "2i", 0.0778, 0.6179, 0.0218], ["K", "2i", 0.1594, 0.5871, 0.355], ["K", "2i", 0.2592, 0.1087, 0.5623], ["K", "2i", 0.3668, 0.0843, 0.151], ["H", "2i", 0.0496, 0.6597, 0.7096], ["H", "2i", 0.1501, 0.8903, 0.8366], ["H", "2i", 0.179, 0.1589, 0.84], ["H", "2i", 0.1597, 0.34, 0.2613], ["H", "2i", 0.3004, 0.8253, 0.0646], ["P", "2i", 0.2887, 0.805, 0.4669], ["P", "2i", 0.3721, 0.3202, 0.6713], ["P", "2i", 0.4313, 0.4209, 0.8652], ["P", "2i", 0.4353, 0.7191, 0.7207], ["Te", "1a", 0, 0, 0], ["O", "2i", 0.024, 0.9035, 0.8812], ["O", "2i", 0.0428, 0.1681, 0.8627], ["O", "2i", 0.0422, 0.3662, 0.2207], ["O", "2i", 0.1022, 0.8098, 0.4379], ["O", "2i", 0.2076, 0.3813, 0.5911], ["O", "2i", 0.264, 0.9308, 0.0254], ["O", "2i", 0.2956, 0.3657, 0.9697], ["O", "2i", 0.2944, 0.7315, 0.6222], ["O", "2i", 0.358, 0.9332, 0.4225], ["O", "2i", 0.3664, 0.8457, 0.76], ["O", "2i", 0.3631, 0.6478, 0.1223], ["O", "2i", 0.3666, 0.3195, 0.3299], ["O", "2i", 0.379, 0.4364, 0.7267], ["O", "2i", 0.3878, 0.5876, 0.8419], ["O", "2i", 0.3902, 0.1791, 0.7777], ["O", "2i", 0.4383, 0.6816, 0.4211]], "relaxed_in": "r²SCAN", "starting_structure": "a measured one from the Crystallography Open Database"}, "values": {"r²SCAN_gap_without_the_coupling_eV": 4.8, "r²SCAN_gap_with_the_coupling_eV": 4.81, "valence_top_at": "zone-boundary point k = (0.5, 0, 0.5)", "conduction_bottom_at": "Γ", "valence_spin_splitting_meV": 0, "valence_spin_splitting_coefficient_α_eV_Å": 0, "conduction_spin_splitting_meV": 0, "conduction_spin_splitting_coefficient_α_eV_Å": 0}, "ground_state": {"method": "r²SCAN", "program": "dft", "energy_above_hull_meV_per_atom": 26, "magnetic_order": "none"}, "notes_on_the_results": {"notes": ["Without the coupling, neither edge is a threefold level that lies clear of the other bands, so no split-off energy is given.", "The remaining notes are on the crystal's structure and ground state.", "Learned potentials relaxed some other structures of this formula and put them higher, and DFT didn't calculate them, so one may still be lower."]}, "run_times": {"this_property": ["r²SCAN+SOC single point with band energies (59 atoms, 18 k-points, with a search for the band edges over many further k-points): 73 s on 16 vCPUs (AMD EPYC)."]}}